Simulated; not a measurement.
{"material": "amorphous SiO₂/largely crystalline HfO₂ with an oxide layer of 50% W and 50% Yb, at 10.9×10¹⁴ cations/cm²", "family": "thinner and thicker dipole layers between amorphous silica and largely crystalline hafnia", "design": {"dopant": "Yb", "codopant": "W", "share": 50, "cations": 12}, "added_cations_1e14_per_cm2": {"W": 5.44, "Yb": 5.44}, "method": "Learned potentials made this structure. NEP89 quenched the two films, and PET-MAD relaxed them, and then, with every mass set to 25 u, melted the middle of the stack at 5000 K, held it at 3200 K for 4.5 ps, cooled it to 1400 K in 9 ps and then to 100 K, and relaxed it. r²SCAN in VASP at 420 eV (PAW, Γ point, dipole correction) then relaxed it for up to 12 steps, towards 0.12 eV/Å. Atoms tagged 0 stayed where the potentials put them, and those tagged 2 moved as one body. A threshold shift is the vacuum step of a blank, which is the same stack with a layer of HfO₂, less this stack's. The learned potential is poor for open 4f shells, so it melted Lu in place of Yb, and only the DFT relaxation tells the two apart. There Yb is trivalent, with its 4f electrons held in the core, so their levels are left out of the gap. Our DFT code has no PAW file of Eu, Gd or Yb with 4f in the core, so VASP calculated these cells. The undoped ones are our DFT code's. The blank's layer has as many cations as this one. What HSE06 adds to the blank is taken from a blank with eight. No cell was tested for whether bonds still join the silica to the hafnia.", "check_against_measurements": "At this dose the method failed its check. With La, Al and Y, mean shifts from the blank were 0.37 V off, where predicting no shift gives 0.29, though the three came out in the measured order. From the stack with no layer, which wasn't the check's zero, they were 0.20 V off. The measured values were interpolated or scaled from other doses, and the other elements and quantities are unchecked at this one. No measured shift was compared for W. No measured shift was compared for Yb.", "limits": "There is no silicon channel, gate metal or fixed charge, and the layer was put at the interface by hand. The potentials have no explicit long-range electrostatics. PET-MAD's energies favour large dipoles more than r²SCAN's do, so it probably exaggerates differences between layers. The slab's free faces can set its gap. The melt's height is fixed by an assumed volume for each oxide, which the added thickness mostly repeats.", "note": "This is one small glass. Its step scatters from glass to glass by 0.6 to 1.2 V, depending on the layer, so only the mean of many is a prediction. A state's shares are of its weight inside VASP's PAW spheres, and another division would give other shares.", "zero_of_the_shifts": "The blank only adds HfO₂ to HfO₂, which should shift nothing, yet its vacuum step lies 0.41 ± 0.05 V from that of the stack with no layer, for an unknown cause. So the zero of these shifts is unsure by about that much, and those from the blank were mostly more negative than the measured ones. This layer's mean shift is negative from the blank and positive from the stack with no layer, so the calculation doesn't show which way it moves a threshold.", "threshold_shift_of_all_cells_V": {"mean": -0.281, "standard_error": 0.092, "cells": 128, "mean_from_the_stack_with_no_layer": 0.129}, "r2SCAN": {"vacuum_step_hafnia_less_silica_eV": -1.002, "slab_gap_eV": 3.152, "highest_filled_state_shares": {"Si": 0.0, "O": 0.93, "Hf": 0.06, "Yb": 0.01, "W": 0.0}, "lowest_empty_state_shares": {"Si": 0.0, "O": 0.23, "Hf": 0.01, "Yb": 0.02, "W": 0.74}, "threshold_shift_V": -0.611, "largest_force_left_eV_per_angstrom": 0.38, "dopants": {"W": {"effective_coordination_number": 4.33, "oxygen_bond_angstrom": 1.823, "share_of_its_oxygens_on_Si": 0.08, "share_of_its_oxygens_on_Hf": 0.35}, "Yb": {"effective_coordination_number": 5.46, "oxygen_bond_angstrom": 2.194, "share_of_its_oxygens_on_Si": 0.2, "share_of_its_oxygens_on_Hf": 0.47}}, "Si_O_Si_bridges": 44, "oxygens_on_one_Si": 8, "O_O_bonds": 0}, "structure_from_the_learned_potentials": {"cell_angstrom": [10.5, 10.5, 31.0], "elements": "Si O Si O O Si Si O Si O O O O Si O Si O O O O Si O Si O O Si Si Si O O O O Si O O Si O O O Si O O O Si O Si O O O O O O O Si Si O O O O O O O Si Si Si O Si O O Si O O Hf Hf Hf Hf Hf O O O Hf Hf O Hf Hf O O O O O O Hf O O O O O O Hf Hf O Hf O O O O O O Hf O O O Hf O Hf O Hf Hf O O O O O Hf O Hf O O O O O Hf Hf O Hf Hf O O O O O O O O Yb O W O O O O O W O O O O O O O O O O W O O Yb W O O W O O O Yb W O O Yb Yb O Yb O", "tags": "111100101001000000000101111000010101001010100010101100110001111111110011222122222111221121121212111112121112121222121121221212121221122121112122111111111111111111111111111111111111111", "positions_angstrom": [[7.182, 4.798, 8.809], [7.285, 3.635, 11.818], [0.554, 1.855, 10.912], [0.615, 1.023, 12.319], [0.617, 8.298, 5.497], [5.634, 7.336, 8.177], [5.841, 4.178, 11.193], [6.863, 6.361, 8.627], [1.874, 1.295, 13.346], [8.092, 10.269, 7.573], [0.619, 5.64, 5.632], [4.856, 7.926, 9.421], [3.835, 1.949, 5.006], [0.667, 4.243, 6.463], [4.625, 6.351, 7.351], [8.202, 0.136, 5.979], [4.425, 3.103, 7.248], [7.179, 9.641, 5.167], [0.771, 4.534, 8.061], [8.822, 2.155, 8.207], [4.677, 1.736, 8.086], [5.921, 4.114, 9.572], [8.435, 2.931, 6.84], [2.63, 9.472, 9.518], [5.505, 5.605, 11.784], [2.393, 6.75, 11.484], [3.418, 2.249, 11.043], [1.352, 7.004, 6.093], [7.817, 1.752, 5.856], [5.42, 7.312, 5.005], [9.778, 3.491, 6.14], [0.034, 8.964, 10.026], [3.579, 0.453, 5.649], [9.822, 4.678, 12.163], [2.006, 3.444, 6.03], [3.975, 8.948, 10.284], [9.753, 10.49, 5.498], [1.272, 7.04, 7.726], [3.436, 8.008, 11.518], [5.799, 8.831, 5.571], [5.003, 10.127, 10.697], [2.869, 7.014, 5.544], [1.877, 2.872, 10.923], [7.788, 0.97, 8.622], [6.238, 1.427, 8.41], [0.658, 9.84, 5.994], [8.458, 4.604, 9.767], [2.009, 0.063, 5.44], [10.235, 6.411, 9.668], [0.725, 9.852, 7.603], [7.618, 0.424, 10.178], [6.949, 9.175, 12.053], [3.978, 0.544, 7.228], [3.627, 3.347, 5.852], [10.207, 7.571, 10.78], [0.797, 0.892, 9.646], [5.976, 8.555, 7.164], [4.214, 4.76, 5.253], [7.401, 4.099, 7.363], [2.739, 5.794, 12.736], [8.811, 7.492, 11.584], [3.868, 1.835, 9.533], [8.814, 3.91, 11.204], [1.051, 5.927, 8.88], [6.459, 0.084, 11.329], [4.599, 3.2, 11.642], [1.081, 9.88, 9.178], [9.608, 2.529, 10.817], [4.566, 9.791, 5.089], [4.319, 6.324, 5.749], [6.948, 9.012, 14.682], [2.254, 6.013, 10.007], [6.78, 4.402, 24.463], [9.368, 2.648, 25.562], [4.117, 9.651, 25.554], [7.636, 4.395, 20.748], [9.37, 9.648, 25.559], [8.221, 0.902, 25.987], [5.371, 6.149, 23.979], [2.649, 6.15, 24.174], [1.534, 4.402, 24.466], [5.12, 6.327, 21.824], [3.963, 4.218, 17.199], [10.387, 2.766, 21.801], [9.367, 6.147, 25.561], [5.411, 4.404, 25.938], [9.192, 9.58, 20.369], [1.013, 2.424, 20.13], [0.161, 7.903, 25.928], [1.102, 4.434, 22.321], [4.154, 0.656, 21.729], [1.534, 7.902, 24.458], [3.407, 5.936, 20.998], [8.219, 4.402, 25.99], [6.522, 7.882, 22.355], [0.16, 4.397, 25.935], [9.395, 0.993, 21.941], [1.4, 0.851, 22.26], [2.496, 7.59, 20.419], [10.162, 9.514, 18.516], [3.628, 2.98, 20.927], [6.783, 7.896, 24.459], [9.698, 5.028, 14.871], [2.647, 2.653, 24.178], [1.225, 9.468, 20.065], [6.264, 1.117, 12.51], [9.072, 3.048, 20.086], [0.122, 2.644, 23.98], [5.25, 2.498, 21.857], [7.901, 6.147, 24.168], [9.02, 4.44, 22.218], [5.368, 2.659, 23.978], [6.784, 0.901, 24.46], [2.646, 9.652, 24.166], [10.398, 6.055, 21.878], [5.41, 0.903, 25.927], [7.864, 7.907, 20.575], [2.647, 1.34, 20.544], [8.221, 7.894, 25.987], [1.358, 7.816, 22.228], [7.896, 2.653, 24.173], [2.97, 7.905, 25.985], [4.156, 8.287, 21.327], [4.117, 2.653, 25.564], [6.51, 6.197, 20.381], [1.531, 0.901, 24.46], [9.267, 7.786, 22.032], [2.97, 0.9, 25.985], [9.364, 0.815, 18.547], [0.119, 9.652, 23.974], [5.411, 7.902, 25.931], [0.063, 9.696, 21.84], [2.837, 0.674, 16.855], [2.97, 4.404, 25.995], [4.119, 6.152, 25.564], [5.481, 9.698, 21.879], [5.37, 9.647, 23.971], [0.286, 7.557, 17.45], [6.687, 9.575, 20.316], [6.163, 4.433, 22.275], [0.126, 6.146, 23.981], [6.54, 2.706, 20.335], [0.161, 0.896, 25.934], [7.893, 9.648, 24.177], [10.491, 2.607, 18.274], [3.073, 7.462, 18.332], [3.091, 3.606, 15.873], [3.2, 1.204, 12.325], [3.921, 9.413, 16.421], [9.165, 9.687, 16.433], [8.323, 5.69, 17.313], [1.803, 0.19, 14.532], [7.902, 8.048, 13.132], [6.46, 9.834, 17.427], [6.621, 0.92, 22.341], [4.643, 6.788, 15.76], [0.894, 7.304, 11.869], [1.802, 2.466, 16.831], [8.972, 5.896, 20.132], [6.956, 4.044, 15.035], [4.341, 4.011, 14.425], [2.011, 7.685, 15.446], [8.735, 7.911, 18.686], [3.392, 7.735, 16.568], [0.725, 6.573, 19.918], [0.136, 4.762, 17.971], [4.762, 5.896, 13.682], [7.425, 10.095, 16.041], [7.028, 6.643, 13.679], [4.033, 1.792, 15.576], [8.43, 4.465, 15.949], [1.994, 4.962, 15.455], [9.429, 8.391, 14.003], [7.104, 1.237, 15.442], [8.004, 0.976, 20.322], [9.961, 6.328, 18.457], [1.742, 2.802, 13.936], [3.254, 0.819, 18.73], [0.509, 9.19, 15.285], [0.931, 4.714, 13.528], [1.144, 10.1, 17.158], [5.698, 2.286, 14.166], [8.975, 2.972, 16.68]]}, "structure_after_r2SCAN": {"cell_angstrom": [10.5, 10.5, 31.0], "elements": "Si O Si O O Si Si O Si O O O O Si O Si O O O O Si O Si O O Si Si Si O O O O Si O O Si O O O Si O O O Si O Si O O O O O O O Si Si O O O O O O O Si Si Si O Si O O Si O O Hf Hf Hf Hf Hf O O O Hf Hf O Hf Hf O O O O O O Hf O O O O O O Hf Hf O Hf O O O O O O Hf O O O Hf O Hf O Hf Hf O O O O O Hf O Hf O O O O O Hf Hf O Hf Hf O O O O O O O O Yb O W O O O O O W O O O O O O O O O O W O O Yb W O O W O O O Yb W O O Yb Yb O Yb O", "tags": "111100101001000000000101111000010101001010100010101100110001111111110011222122222111221121121212111112121112121222121121221212121221122121112122111111111111111111111111111111111111111", "positions_angstrom": [[7.172, 4.798, 8.801], [7.226, 3.676, 11.833], [0.524, 1.854, 10.931], [0.649, 1.034, 12.348], [0.617, 8.298, 5.497], [5.634, 7.336, 8.177], [5.795, 4.243, 11.158], [6.863, 6.361, 8.627], [2.009, 1.284, 13.256], [8.092, 10.269, 7.573], [0.619, 5.64, 5.632], [4.833, 7.914, 9.407], [3.835, 1.949, 5.006], [0.667, 4.243, 6.463], [4.625, 6.351, 7.351], [8.202, 0.136, 5.979], [4.425, 3.103, 7.248], [7.179, 9.641, 5.167], [0.771, 4.534, 8.061], [8.822, 2.155, 8.207], [4.677, 1.736, 8.086], [5.9, 4.12, 9.546], [8.435, 2.931, 6.84], [2.644, 9.497, 9.498], [5.523, 5.7, 11.706], [2.423, 6.771, 11.412], [3.393, 2.301, 10.978], [1.352, 7.004, 6.093], [7.817, 1.752, 5.856], [5.42, 7.312, 5.005], [9.778, 3.491, 6.14], [0.064, 8.955, 10.005], [3.579, 0.453, 5.649], [9.825, 4.652, 12.121], [2.006, 3.444, 6.03], [3.99, 8.975, 10.256], [9.753, 10.49, 5.498], [1.272, 7.04, 7.726], [3.447, 8.044, 11.502], [5.799, 8.831, 5.571], [5.058, 10.118, 10.63], [2.869, 7.014, 5.544], [1.828, 2.912, 10.91], [7.788, 0.97, 8.622], [6.238, 1.427, 8.41], [0.658, 9.84, 5.994], [8.435, 4.567, 9.767], [2.009, 0.063, 5.44], [10.228, 6.389, 9.66], [0.725, 9.852, 7.603], [7.66, 0.389, 10.151], [6.979, 9.242, 12.122], [3.978, 0.544, 7.228], [3.627, 3.347, 5.852], [10.214, 7.569, 10.752], [0.787, 0.896, 9.666], [5.976, 8.555, 7.164], [4.214, 4.76, 5.253], [7.401, 4.099, 7.363], [2.805, 5.769, 12.601], [8.809, 7.557, 11.517], [3.848, 1.862, 9.495], [8.778, 3.889, 11.209], [1.045, 5.926, 8.866], [6.492, 0.085, 11.29], [4.532, 3.29, 11.588], [1.09, 9.894, 9.172], [9.548, 2.477, 10.864], [4.566, 9.791, 5.089], [4.319, 6.324, 5.749], [7.238, 9.08, 14.771], [2.28, 6.032, 9.948], [7.072, 4.459, 24.051], [9.66, 2.706, 25.149], [4.409, 9.708, 25.142], [7.957, 4.466, 20.328], [9.662, 9.705, 25.147], [8.513, 0.959, 25.575], [5.663, 6.207, 23.566], [2.941, 6.208, 23.762], [1.826, 4.459, 24.053], [5.458, 6.387, 21.425], [4.152, 4.344, 17.029], [10.662, 2.853, 21.409], [9.659, 6.204, 25.149], [5.703, 4.462, 25.526], [9.519, 9.624, 19.989], [1.36, 2.535, 19.821], [0.453, 7.961, 25.515], [1.388, 4.512, 21.92], [4.507, 0.714, 21.319], [1.826, 7.959, 24.046], [3.725, 6.006, 20.645], [8.511, 4.459, 25.577], [6.858, 7.936, 21.96], [0.452, 4.454, 25.523], [9.721, 1.069, 21.498], [1.719, 0.888, 21.894], [2.842, 7.671, 20.116], [10.571, 9.579, 18.179], [3.962, 3.056, 20.597], [7.075, 7.954, 24.047], [9.936, 5.27, 14.696], [2.939, 2.711, 23.765], [1.569, 9.561, 19.744], [6.272, 1.203, 12.373], [9.394, 3.13, 19.669], [0.414, 2.701, 23.567], [5.599, 2.554, 21.455], [8.193, 6.205, 23.755], [9.309, 4.502, 21.812], [5.66, 2.717, 23.566], [7.076, 0.959, 24.047], [2.938, 9.709, 23.754], [10.702, 6.124, 21.5], [5.702, 0.96, 25.514], [8.206, 7.968, 20.204], [2.967, 1.425, 20.221], [8.513, 7.952, 25.575], [1.67, 7.873, 21.859], [8.188, 2.71, 23.761], [3.262, 7.962, 25.572], [4.503, 8.34, 20.97], [4.409, 2.71, 25.152], [6.843, 6.267, 19.983], [1.823, 0.958, 24.048], [9.588, 7.849, 21.659], [3.262, 0.957, 25.573], [9.869, 0.885, 18.237], [0.411, 9.71, 23.562], [5.703, 7.959, 25.518], [0.365, 9.78, 21.455], [3.161, 0.718, 16.542], [3.262, 4.462, 25.582], [4.411, 6.209, 25.151], [5.822, 9.762, 21.491], [5.662, 9.704, 23.559], [0.543, 7.564, 16.902], [7.028, 9.602, 19.95], [6.497, 4.496, 21.864], [0.418, 6.204, 23.568], [6.878, 2.769, 19.937], [0.453, 0.954, 25.521], [8.185, 9.706, 23.765], [10.868, 2.718, 17.97], [3.478, 7.613, 18.099], [3.338, 3.704, 15.665], [3.226, 1.149, 12.137], [4.527, 9.622, 16.224], [9.643, 9.906, 16.107], [8.571, 5.68, 17.208], [2.093, 0.173, 14.426], [8.008, 8.103, 13.144], [7.101, 10.392, 17.424], [6.957, 0.969, 21.939], [5.188, 6.909, 15.69], [0.922, 7.292, 11.825], [2.094, 2.474, 16.586], [9.321, 5.973, 19.784], [7.243, 4.124, 14.896], [4.607, 4.198, 14.264], [2.688, 7.786, 15.087], [9.112, 8.0, 18.31], [3.934, 7.944, 16.376], [1.057, 6.718, 19.514], [0.497, 4.847, 17.578], [4.781, 6.126, 13.572], [7.885, 10.38, 15.88], [7.095, 6.693, 13.629], [4.343, 1.928, 15.345], [8.732, 4.538, 15.768], [2.207, 5.033, 15.22], [9.629, 8.329, 13.909], [7.524, 1.413, 15.047], [8.317, 1.016, 19.863], [10.307, 6.404, 18.091], [1.957, 2.799, 13.821], [3.54, 0.9, 18.415], [0.878, 9.002, 15.064], [1.061, 4.678, 13.364], [1.658, 9.91, 16.895], [5.98, 2.5, 13.958], [9.387, 2.994, 16.329]]}, "run_times": ["melt and quench of 2 cells with the learned potential PET-MAD, 64 runs (183 atoms): 2,363 to 5,221 s each on 4 vCPUs (AMD EPYC, Intel Xeon).", "r²SCAN relaxation in VASP, 128 runs (183 atoms): 1,918 to 6,652 s each on 16 vCPUs (AMD EPYC, Intel Xeon).", "HSE06 single point in VASP, 4 runs (183 atoms): 1,917 to 3,871 s each on 16 vCPUs (AMD EPYC)."]}